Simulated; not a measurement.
{"formula": "WPt14Cu", "space_group": "P4/mmm", "property": "electric field gradients and quadrupole couplings", "method": {"name": "r²SCAN", "program": "dft", "known_error": "These runs use's own PAW data, which differ from the ground state's."}, "notes": ["The gradients are for atoms at rest. Vzz is the tensor's principal value of largest size. A coupling is the size of eQVzz/h, for the isotope's tabulated quadrupole moment Q (Stone, IAEA, INDC(NDS)-0833, 2021). A site's number counts its element's sites in the structure's order.", "Spin–orbit coupling is left out, which can move the gradients at and beside W and Pt. In our tests it moved some heavy elements' by next to nothing, and Bi's in Bi₂Se₃ by over half."], "caution": "Some of these results are doubtful; see the notes after them.", "structure": {"cell": {"a": 5.542, "c": 7.855}, "sites": [["W", "1a", 0, 0, 0], ["Pt", "1b", 0, 0, 0.5], ["Pt", "1d", 0.5, 0.5, 0.5], ["Pt", "2e", 0, 0.5, 0.5], ["Pt", "2f", 0, 0.5, 0], ["Pt", "8r", 0.249, 0.249, 0.2414], ["Cu", "1c", 0.5, 0.5, 0]], "relaxed_in": "r²SCAN", "starting_structure": "a calculated one from the Alexandria database"}, "values": {"sites": {"W": {"Vzz_1e21_V_per_m2": -3.23, "asymmetry": 0.0}, "Pt1": {"Vzz_1e21_V_per_m2": 5.22, "asymmetry": 0.0, "Vzz_axis": "along c"}, "Pt2": {"Vzz_1e21_V_per_m2": -5.34, "asymmetry": 0.0, "Vzz_axis": "along c"}, "Pt3": {"Vzz_1e21_V_per_m2": 2.9, "asymmetry": 0.81, "Vzz_axis": "along c"}, "Pt4": {"Vzz_1e21_V_per_m2": 7.54, "asymmetry": 0.3, "Vzz_axis": "at right angles to c (towards a neighbouring W)"}, "Pt5": {"Vzz_1e21_V_per_m2": 3.2, "asymmetry": 0.39, "Vzz_axis": "along its bonds to Pt and W"}, "Cu": {"Vzz_1e21_V_per_m2": 0.79, "asymmetry": 0.0, "isotope": "63Cu", "quadrupole_coupling_size_MHz": 4.22, "highest_NQR_line_MHz": 2.11}}}, "ground_state": {"method": "r²SCAN", "program": "dft", "energy_above_hull_meV_per_atom": 25, "magnetic_order": "none"}, "notes_on_the_results": {"notes": ["At Pt1, a coarser mesh of k-points changes the gradient by 6%.", "At Pt2, a coarser mesh of k-points changes the gradient by 10%.", "At Pt3, a coarser mesh of k-points changes the gradient by 14%.", "By Löwdin's projections in the DFT code, Pt1's d orbitals hold 8.98 electrons, and dxy + dx²−y² − (dxz + dyz)/2 − dz² is +0.02, with z along the axis of Vzz; Pt2's d orbitals hold 9.03 electrons, and dxy + dx²−y² − (dxz + dyz)/2 − dz² is −0.12, with z along the axis of Vzz; Pt4's d orbitals hold 8.92 electrons, and dxy + dx²−y² − (dxz + dyz)/2 − dz² is +0.12, with z along the axis of Vzz. These counts move charge from anions to cations, so they compare only between sites with like neighbours, and to about 0.03 electron. A positive imbalance makes Vzz more positive, but uneven p orbitals, which aren't counted, often outweigh it.", "The gradient at Pt1, Pt2, Pt3, Pt4 and Pt5 is what is left of large parts that cancel.", "At W and Cu, a coarser mesh of k-points may change the gradient by up to a quarter, or by 0.04 × 10²¹ V/m² where it is small.", "We haven't compared a gradient at W, Pt1, Pt2, Pt3, Pt4 and Pt5 with measurement, so the known error doesn't cover it.", "Where the asymmetry is near 1, Vzz's sign and axis say little."]}, "run_times": {"this_property": ["r²SCAN single point with electric field gradients (16 atoms, 768 k-points): 2.8 min on 4 vCPUs (Intel Xeon).", "r²SCAN single point with electric field gradients on a coarser k-mesh as a check (16 atoms, 392 k-points): 53 s on 4 vCPUs (Intel Xeon).", "r²SCAN single point (16 atoms, 864 k-points): 24 s on 16 vCPUs (AMD EPYC).", "Together these used 21 vCPU-minutes."]}}